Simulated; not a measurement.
{"formula": "YMnO3", "space_group": "P6_3cm", "property": "relaxed structure and ground state", "method": {"name": "HSEsol", "program": "dft", "in_general": "The crystal is relaxed with density functional theory in a plane-wave PAW code, using HSEsol, a hybrid of PBEsol with a quarter of exact exchange at short range, with spin. DFT starts from a learned potential's guess (PET-MAD or PET-OMat) where that lies near the starting structure, and from the starting structure too where the guess goes far. A few collinear magnetic orders are tried wherever a moment survives, and the relaxation keeps the starting symmetry unless such an order lowers it. All this is at 0 K, for perfectly ordered crystals, without zero-point energy, spin–orbit coupling, a Hubbard U or long-range dispersion forces. Here r²SCAN relaxes each crystal first and searches its magnetic orders. HSEsol then relaxes it again on a coarser k-mesh, and its energy is corrected to the usual mesh by the change that r²SCAN shows between the two. In HSE06, where we tested it, that leaves an error of about 2 meV per atom in an insulator, and up to 20 in a metal. Where both functionals give a crystal no moments and a gap of over 0.15 eV, and r²SCAN shows that the coarser mesh displaces its structure, that is corrected in the same way.", "caveats": ["HSEsol keeps HSE06's screening length, which HSE06's authors chose partly by its agreement with 13 solids' measured band gaps, and this crystal may have been among them."]}, "structure": {"cell": {"a": 6.067, "c": 11.316}, "sites": [["Y", "2a", 0, 0, 0], ["Y", "4b", "1/3", "2/3", 0.0445], ["Mn", "6c", 0.3338, 0, 0.2757], ["O", "2a", 0, 0, 0.2983], ["O", "4b", "1/3", "2/3", 0.2568], ["O", "6c", 0.3064, 0, 0.113], ["O", "6c", 0.3597, 0, 0.4382]], "relaxed_in": "HSEsol", "starting_structure": "a measured one from the Crystallography Open Database", "before_relaxation": {"space_group": "P6_3cm", "cell": {"a": 6.139, "c": 11.407}, "sites": [["Y", "2a", 0, 0, 0], ["Y", "4b", "1/3", "2/3", 0.0408], ["Mn", "6c", 0.3352, 0, 0.2743], ["O", "2a", 0, 0, 0.2961], ["O", "4b", "1/3", "2/3", 0.2557], ["O", "6c", 0.3083, 0, 0.1116], ["O", "6c", 0.3587, 0, 0.4371]]}}, "values": {"volume_Å3_per_atom": 12.02, "density_g_per_cm3": 5.3, "formation_energy_eV_per_atom": -2.97, "band_gap_eV": 2.62, "least_direct_gap_eV": 2.62, "magnetic_order": "ferrimagnetic", "net_spin_moment_μB_per_formula_unit": 1.33, "largest_atomic_spin_moment_μB": 3.2}, "measured": ["Measured at 293 K: a = 6.139 Å and c = 11.407 Å (Acta Crystallographica C, 2001; COD 2011820). The relaxed volume is 3.1% smaller. In the measured cell, the relaxed fractional coordinates put every atom within 0.03 Å of its measured place."], "notes_on_the_results": {"notes": ["Relaxed YMnO₃: space group P6_3cm, 30 atoms in the primitive cell, 12.02 Å³ per atom, 5.30 g/cm³", "Neighbours: Y1 and Y2 have 7 O at 2.25 to 2.40 Å. Mn has 5 O (2 at 1.85, 2 at 2.03 and 1 at 2.04 Å) [MnO₅ trigonal bipyramid]. O1 and O2 have 3 Mn at 2.03 to 2.04 Å and 1 Y at 2.28 to 2.40 Å. O3 and O4 have 1 Mn at 1.85 Å and 3 Y at 2.25 to 2.29 Å. The shortest Y–Mn distance is 3.25 Å, Mn–Mn 3.50 Å and Y–Y 3.50 Å.", "Formation energy: −2.970 eV per atom, from hcp Y (space group P6_3/mmc, ferromagnetic in the lowest state that our search found in HSEsol, unlike the real metal), antiferromagnetic δ-Mn (space group Im-3m, not its usual form) and O₂ molecules.", "Magnetism: undecided, since the lowest states are too close to rank with confidence. One has opposed spins and no net moment, and the results here are for another, which is ferrimagnetic, with a net moment of 1.33 μB per formula unit (μ₀M = 0.258 T). That doubt is from r²SCAN's search. Spins are opposed in 2/3 of the Mn–Mn pairs at 3.50 Å. The moments within atomic spheres, whose radii are about 0.4 of each atom's shortest bond and so grow with it, are Mn 3.20 and −3.17 μB. r²SCAN searched the magnetic orders from 13 collinear starts, and its best with opposed spins was then relaxed in HSEsol, as were parallel spins. In HSEsol it lies 50 meV per Mn below them. On HSEsol's own k-mesh, which can miss the band edges, the parallel state's gap is 1.07 eV, against this one's 2.61. In r²SCAN itself, the best order with opposed spins lies 39 meV per Mn below parallel spins. The parallel state has little or no gap there.", "r²SCAN had relaxed the crystal to 12.35 Å³ per atom.", "Band gap (HSEsol): 2.62 eV, direct, at Γ. Both edges belong to the majority spin. On this structure r²SCAN's gap is 1.04 eV, and direct."], "on_the_method": {"caveats": ["Its ground state is ferrimagnetic by opposed spins, unequal in size or number, on sites that are all alike in the starting structure."]}}, "run_times": {"this_calculation": ["r²SCAN single point, 10 runs (spin-polarised): from 24 s (30 atoms, 32 k-points) to 9.3 min (60 atoms, 72 k-points) on 4 vCPUs, summing to 27 min.", "r²SCAN single point, 16 runs (spin-polarised): from 12 s (30 atoms, 100 k-points, light settings) to 68 s (30 atoms, 144 k-points) on 16 vCPUs, summing to 8.9 min.", "r²SCAN relaxation, 3 runs (30 atoms, spin-polarised, 5 steps): from 70 s (32 k-points) to 4.5 min (75 k-points) on 4 vCPUs, summing to 6.9 min.", "r²SCAN relaxation (60 atoms, 24 k-points, spin-polarised, 6 steps): 89 s on 16 vCPUs (AMD EPYC).", "HSEsol single point, 4 runs (30 atoms, 32 k-points, spin-polarised): 1.9 to 4.2 min each on 32 vCPUs, summing to 12 min.", "HSEsol single point (30 atoms, 24 k-points, spin-polarised): 5.6 min on 16 vCPUs (Intel Xeon).", "PBEsol+U single point, 4 runs (30 atoms, spin-polarised): from 13 s (12 k-points) to 15 s (18 k-points) on 4 vCPUs (AMD EPYC), summing to 57 s.", "PBEsol+U search for the lowest filling of the orbitals, 2 runs (30 atoms, spin-polarised, light settings): 15 s (12 k-points) and 34 s (18 k-points) on 4 vCPUs (AMD EPYC).", "HSEsol relaxation, 2 runs (30 atoms, 32 k-points, spin-polarised): 6.5 min (6 steps) and 10 min (5 steps) on 32 vCPUs (AMD EPYC).", "r²SCAN single point with band energies, 2 runs (30 atoms, 108 k-points, spin-polarised): 27 s (bands at 4 k-points) and 67 s (bands at 57 k-points) on 16 vCPUs.", "Together these used 23 vCPU-hours."]}}